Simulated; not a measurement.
{"fragment": "cyclo[C(CH2CH3)CH2CH2CH2CH2]", "formula": "C7H13", "face": "Ru(10-15)", "about": "Part of a network of reactions for the thermal atomic layer deposition of Ru on itself. The slab was cut from the crystal at rev-vdW-DF2's lattice (a = 2.711, c = 4.276 Å), and is 7.2 Å thick, with its lowest 50% of atoms held. It has narrow (0001) terraces, between steps of both close-packed sorts. In rev-vdW-DF2's tests of this slab with Cl, CO and an adatom, a finer k-mesh than the energies' moved an energy of adsorption by up to 0.01 eV (0.6%), a wider cell (where the site was the same) by 0.01 eV (0.6%), and more held layers by 0.13 eV (7.0%), where the percentages are of those energies' mean size.", "method": "Plane-wave PAW DFT. rev-vdW-DF2 made the structures and vibrations, from starts that learned potentials proposed, and r²SCAN+rVV10, optB88-vdW and RPBE are single points on those structures. optB88-vdW is close kin to rev-vdW-DF2, so their agreement shows little, and RPBE has no dispersion, so it binds large fragments too weakly. A star marks what is adsorbed. Each fragment is alone in its cell on a clean face, where a film that grows is crowded and rough. Energies are electronic, with no zero-point energy unless they say so. The slab is Ru80, with its lowest 40 atoms held, in a cell of 1.35 nm² by 25 Å, with a dipole correction. Its k-mesh is 2×2 shifted for structures and 3×3 for energies, which are extrapolated from a Gaussian smearing of 0.2 eV. Each energy had a search for lower electronic states. rev-vdW-DF2's also tested for a magnet, and the other methods have spin only where it found one. Free molecules and solids were relaxed in rev-vdW-DF2 too, in cells and meshes of their own, and each method has one cutoff for them and the slab. Atoms count as bonded within 1.22 times the sum of their covalent radii plus 0.1 Å, and hollows of different stacking aren't told apart. Wavenumbers are with the slab held still, so by the reduced mass the stretch of a bond to one of its atoms is too low, by up to about half where that atom is much the lighter.", "search": "The learned potential PET-MAD relaxed 112 starts, which were made by docking it at random sites. It then tried 96 changes to the lowest. Another learned potential relaxed 144 more starts. DFT relaxed 5 of the proposed structures.", "known_errors": ["Against 9 binding energies of H, O and small molecules on Ru, Rh and Ir, derived from measurements, the mean absolute error was 0.33 eV (29% of the mean size) in rev-vdW-DF2, 0.49 (43%) in r²SCAN+rVV10, 0.33 (29%) in optB88-vdW and 0.29 (25%) in RPBE. In rev-vdW-DF2, all of them were too strong. RPBE's error is mostly that of NH₃ and two alkanes, which it binds too weakly or not at all. In rev-vdW-DF2, 7 differences between them of over 0.2 eV (0.61 on average) were 25% off, and 100% had the right sign. So rev-vdW-DF2 missed our pass mark (0.2 eV and 25%, with differences under 50% off and 85% right in sign). Trends between faces are barely tested. No measured case had a halogen, a precursor or a large ligand, or was on Mo or a compound.", "A random 75 early fragments were searched again, about three times as hard and from another seed. In rev-vdW-DF2 that found a state over 0.1 eV lower (3% of a mean formation energy) in 6 of them, by at most 0.8 eV. The larger ones among them had had about 50 to 65 starts on PET-MAD, where later ones have 112."], "first_starts_that_became_something_else_on_PET-MAD": {"cyclo[C(CH2CH3)CH2CH2CH2CH]* + H*": 6, "cyclo[C(CHCH3)CH2CH2CH2CH2]* + H*": 1}, "formation_energy_eV": {"reaction": "7 CH4(g) → cyclo[C(CH2CH3)CH2CH2CH2CH2]* + 7.5 H2(g)", "rev-vdW-DF2": 3.85, "r²SCAN+rVV10": 4.21, "optB88-vdW": 3.87, "RPBE": 6.43, "range": "2.58 eV, 56% of their mean size (0.36 eV without RPBE)", "signs": "agree"}, "in_rev-vdW-DF2": {"bonded": "C to 1 Ru (×2); H to 1 Ru", "bonds_to_the_slab_Å": {"C8–Ru(s)": [2.14], "C18–Ru(s)": [2.33], "H20–Ru(s)": [1.83]}, "own_bonds_Å": {"C1–C5": 1.52, "C5–C8": 1.52, "C8–C9": 1.53, "C9–C12": 1.53, "C12–C15": 1.53, "C8–C18": 1.5, "C15–C18": 1.54, "C18–H20": 1.23}, "bader_charge_e": -0.11, "bader_charges_e": {"C1": 0.02, "C5": 0.05, "C8": -0.12, "C9": 0.04, "C12": 0.04, "C15": 0.05, "C18": -0.08}, "work_function_eV": {"clean": 4.87, "with_it": 4.09}, "d_band_centre_of_the_bonded_atoms_when_clean_eV": -1.32, "largest_move_of_a_slab_atom_Å": 0.1, "wavenumbers_cm-1": "49 52 67 118 144 169 200 223 283 311 333 399 439 567 603 693 733 796 813 838 893 918 939 982 1002 1017 1030 1064 1091 1114 1152 1162 1184 1199 1214 1244 1274 1280 1306 1354 1388 1398 1408 1416 1428 1432 1557 1739 2582 2611 2832 2853 2861 2930 2966 2973 2975 2983 2989 3015", "poses_and_their_eV_above_it_on_the_structures_mesh": [["C to 1 Ru (×2); H to 1 Ru", 0.0], ["H to 1 Ru (×2); C to 1 Ru (×2)", 0.01], ["C to 1 Ru (×3); H to 1 Ru (×3)", 0.02], ["C to 1 Ru (×2); H to 1 Ru", 0.04], ["C to 2 Ru; C to 1 Ru (×2); H to 1 Ru (×2)", 0.25]], "structure_Å": "C1 0.00 0.00 2.46; H2 0.37 0.30 1.46; H3 0.44 -0.98 2.69; H4 0.39 0.74 3.18; C5 -1.52 -0.04 2.49; H6 -1.86 -0.28 3.52; H7 -1.89 -0.94 1.91; C8 -2.20 1.24 2.04; C9 -1.76 2.49 2.80; H10 -1.54 2.21 3.85; H11 -0.84 2.95 2.39; C12 -2.97 3.43 2.77; H13 -2.96 4.10 1.87; H14 -2.99 4.15 3.61; C15 -4.19 2.50 2.75; H16 -4.44 2.20 3.78; H17 -5.08 2.95 2.30; C18 -3.70 1.25 2.00; H19 -4.19 0.30 2.28; H20 -4.18 1.34 0.87; Ru(s) -2.60 1.41 -0.05"}, "run_times": ["a search for a fragment's poses with the learned potential PET-MAD (100 atoms): 590 s on 16 vCPUs (AMD EPYC).", "relaxations with a learned potential, and not DFT (100 atoms): 34 s on one shared H100.", "rev-vdW-DF2 relaxation of a slab, 6 runs (80 to 100 atoms): 45 to 1,111 s each on 16 vCPUs (AMD EPYC, Intel Xeon).", "rev-vdW-DF2 single point on a slab, with a search for lower electronic states, 3 runs (80 to 100 atoms): 31 to 419 s each on 16 vCPUs (AMD EPYC).", "r²SCAN+rVV10 single point on a slab, with a search for lower electronic states, 2 runs (80 to 100 atoms): 170 to 373 s each on 16 vCPUs (AMD EPYC, Intel Xeon).", "optB88-vdW single point on a slab, with a search for lower electronic states, 2 runs (80 to 100 atoms): 45 to 76 s each on 16 vCPUs (AMD EPYC).", "RPBE single point on a slab, with a search for lower electronic states, 2 runs (80 to 100 atoms): 39 to 89 s each on 16 vCPUs (AMD EPYC).", "rev-vdW-DF2 force constants of an adsorbate by finite differences in the DFT code, 4 runs (100 atoms): 708 to 2,338 s each on 16 vCPUs (AMD EPYC, Intel Xeon)."]}